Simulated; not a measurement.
{"formula": "Sb3O4F", "space_group": "Cc", "property": "orbital make-up of the electronic states", "method": {"name": "r²SCAN+rVV10, with Löwdin's projections of the states", "program": "our DFT code", "known_error": "In our tests on 61 crystals, our DFT code and VASP agreed within 0.05 eV on a centre and 1 point on a share nine times in ten, but another choice of orbitals often changes a share by 10 to 60% of itself, and typically moves a centre by 0.1 eV, or by 0.3 for an early metal's d and 0.7 for a metal's p."}, "notes": ["Our DFT code projects the states on free atoms' orbitals, made orthogonal by Löwdin's method, and our own script averages over energy, so counts and shares are approximate.", "A shell's centre is the mean energy of the middle 80% of its filled states, over all its element's atoms, and its marks are the means around their 10% and 90% points. Its count includes its share of the bonds, so a formally empty shell has one too.", "What a shell has below the lowest energy that is counted, as in the 2s bands of N, O and F, is left out, so its count can be short.", "Energies are from the valence-band top, and states are counted down to −12 eV, or −17 for Sb 5s. A shell may have gaps between its marks, so its centre is a mean and needn't be a level. Weight in a distant band can pull a mark far out, and the centre too.", "The shares of the highest filled and the lowest empty state are means over any states that are degenerate with them. Those within 0.3 eV can differ, since a flatter band nearby can outweigh that state.", "The rest of the states lies in shells that aren't named, such as most elements' outer s, or in no orbital, as between the atoms.", "These states are calculated without spin–orbit coupling, which would split Sb 5p.", "The remaining notes are on the crystal's structure and ground state.", "The gap in r²SCAN+rVV10 is typically 20 to 30% too narrow, by our tests."], "structure": {"cell": {"a": 20.476, "b": 4.852, "c": 5.597, "beta": 102.66}, "sites": [["Sb", "4a", 0, 0.1992, 0], ["Sb", "4a", 0.1517, 0.2501, 0.6806], ["Sb", "4a", 0.3476, 0.2081, 0.7164], ["O", "4a", 0.0593, 0.1232, 0.6554], ["O", "4a", 0.134, 0.413, 0.3501], ["O", "4a", 0.3939, 0.0483, 0.4704], ["O", "4a", 0.4474, 0.4367, 0.7533], ["F", "4a", 0.2833, 0.1128, 0.1009]], "relaxed_in": "r²SCAN+rVV10", "starting_structure": "a calculated one from the Alexandria database"}, "values": {"filled_shells": {"Sb 5s": {"electrons_per_atom": 1.5, "centre_eV": -6.04, "lower_mark_eV": -9.7, "upper_mark_eV": -0.7}, "Sb 5p": {"electrons_per_atom": 1.5, "centre_eV": -3.73, "lower_mark_eV": -6.0, "upper_mark_eV": -0.8}, "O 2p": {"electrons_per_atom": 5.0, "centre_eV": -3.35, "lower_mark_eV": -7.3, "upper_mark_eV": -1.2}, "F 2p": {"electrons_per_atom": 5.6, "centre_eV": -3.79, "lower_mark_eV": -5.7, "upper_mark_eV": -2.2}}, "shares_within_0.3_eV_of_the_valence_band_top_percent": {"O 2p": 55, "Sb 5s": 24, "Sb 5p": 17, "F 2p": 2, "the rest": 3}, "shares_within_0.3_eV_of_the_conduction_band_bottom_percent": {"Sb 5p": 71, "O 2p": 12, "Sb 5s": 1, "F 2p": 1, "the rest": 15}, "shares_of_the_highest_filled_state_percent": {"O 2p": 61, "Sb 5s": 24, "Sb 5p": 13, "the rest": 3}, "shares_of_the_lowest_empty_state_percent": {"Sb 5p": 72, "O 2p": 11, "F 2p": 1, "the rest": 16}}, "ground_state": {"method": "r²SCAN+rVV10", "program": "our DFT code", "energy_above_hull_meV_per_atom": 30, "magnetic_order": "none"}, "notes_on_the_results": {"notes": ["The remaining notes are on the crystal's structure and ground state.", "Another structure of this formula, one from the Materials Project in space group P2/c, whose strongest bonds, judged by their lengths, form a three-dimensional network, lies 21 meV per atom below the crystal."]}, "run_times": {"this_property": ["Our DFT code, r²SCAN+rVV10 single point with density of states (16 atoms, 180 k-points, 1,440-point k-mesh for the density of states): 2.7 min on 16 vCPUs (Intel Xeon)."]}}